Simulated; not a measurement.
{"formula": "GaAlSb2", "space_group": "P-4m2", "property": "a dopant's or impurity's charge states, levels and formation energy", "of": {"defect": "H on Sb's site"}, "series": ["Guests on Sb's site in GaAlSb2 (P-4m2)", "H on Sb's site in different crystals"], "results": {"r²SCAN+rVV10": {"method": {"name": "r²SCAN+rVV10 supercell at one k-point, searched from several starting structures in PBEsol, corrected for its size, and set against HSE06's band edges, with the energies of the states that are stable or nearly so from a larger supercell of 96 atoms at four k-points", "program": "VASP 6.6.1 for the supercells and the alignment of the band edges, and our DFT code for the host's permittivities, gap in HSE06 and competing phases, with our own scripts for the search, the relaxations and the size correction", "known_error": "As it's run here, against 16 measured levels of s and p elements on a site (12 in Si or Ge), this method was 0.09 eV off on average, or 7% of the gap (34% at worst), where guessing mid-gap is 31% off. That passed our mark. It gave no value for 2 more. The tests of the method as it's run here weren't blind: the calculation, and our rules for which values count, were refined after results on those cases had been seen, though nothing was fitted to them. Formation energies were checked only for 8 interstitial 3d metals in Si, and were 0.43 eV (16%) from measured ones on average, and mostly too low.", "formation_energies": "They are VASP's, all raised by 0.05 eV, which is our DFT code's difference from it on single points at a charge of 0, each with its own elements. That is because VASP's PAW files here are lighter."}, "values": {"host_band_gap_in_HSE06_eV": 1.09, "stable_charges": [2, 0, -2], "transition_levels": [{"charges": "+2/0", "above_valence_band_eV": 0.26, "below_conduction_band_eV": 0.83}, {"charges": "0/-2", "above_valence_band_eV": 0.68, "below_conduction_band_eV": 0.42}], "formation_energy_with_fermi_level_at_valence_band_top_eV": {"+2": 2.72, "+1": 3.1, "0": 3.24, "-1": 4.07, "-2": 4.6, "-3": 6.45}, "formation_energy_with_fermi_level_in_mid_gap_eV": 3.24, "growth_for_these_energies": {"favours_the_defect": "most", "chemical_potentials_from_elements_at_0_K_eV": {"H": -0.71, "Sb": -0.41}, "in_equilibrium_with": ["elemental Ga", "H₂ gas at 1000 K and 1 bar", "solid GaSb from the Materials Project"]}}, "bader_charges": {"method": "Bader's partition of r²SCAN+rVV10's density in our DFT code, on VASP's structures and spins, in units of e. They are usually much smaller than formal charges.", "by_the_cell's_charge": {"+2": {"guest": -0.8, "atom_that_it_replaces": -1.12, "nearest_neighbours": [{"element": "Al", "count": 2, "mean_charge": 1.84, "in_the_perfect_crystal": 1.84}]}, "0": {"guest": -0.83, "atom_that_it_replaces": -1.12, "nearest_neighbours": [{"element": "Al", "count": 2, "mean_charge": 1.7, "in_the_perfect_crystal": 1.84}]}, "−2": {"guest": -0.7, "atom_that_it_replaces": -1.12, "nearest_neighbours": [{"element": "Ga", "count": 1, "mean_charge": -0.11, "in_the_perfect_crystal": 0.4}, {"element": "Al", "count": 1, "mean_charge": 1.92, "in_the_perfect_crystal": 1.84}]}}}, "second_code": {"method": "Our DFT code repeated the stable states in r²SCAN+rVV10 as single points on VASP's structures and spins, with its own PAW files and its own energies of the elements. It then searched each for a lower electronic state, with the spin free and the atoms held. The structures, the band edges, any change in a larger supercell and any hydrogen-like estimate are taken from the first calculation, so those aren't checked.", "levels_above_valence_band": {"(+2/0)": {"VASP_eV": 0.26, "dft_eV": 0.28, "difference_as_percent_of_the_gap": 2.2}, "(0/−2)": {"VASP_eV": 0.68, "dft_eV": 0.68, "difference_as_percent_of_the_gap": 0.0}}, "formation_energy_from_the_elements_in_mid_gap": {"VASP_eV": 2.9, "dft_eV": 2.95, "difference_as_percent": 1.9}, "search_by_charge": {"+2": "It found no state more than 0.05 eV lower.", "0": "It found no state more than 0.05 eV lower.", "−2": "It found no state more than 0.05 eV lower."}}}, "HSE06": {"method": {"name": "HSE06 supercell at one k-point, with the atoms relaxed from where r²SCAN+rVV10 left them after a search in PBEsol, and also from where the other hybrid did, and corrected for its size, with r²SCAN+rVV10's changes of energy in a larger supercell of 96 atoms at four k-points", "program": "Our DFT code, after the semilocal runs in VASP 6.6.1, with our own scripts for the search, the relaxations and the size correction", "known_error": "As it's run here, against 18 measured levels of s and p elements on a site (13 in Si or Ge), this method was 0.08 eV off on average, or 9% of the gap (36% at worst), and mostly too high, where guessing mid-gap is 32% off. That passed our mark. The tests of the method as it's run here weren't blind: the calculation, and our rules for which values count, were refined after results on those cases had been seen, though nothing was fitted to them."}, "values": {"host_band_gap_eV": 1.09, "stable_charges": [2, 0, -2], "further_charges_may_be_stable": true, "transition_levels": [{"charges": "+2/0", "above_valence_band_eV": 0.3, "below_conduction_band_eV": 0.8}, {"charges": "0/-2", "above_valence_band_eV": 0.66, "below_conduction_band_eV": 0.44}]}}, "DD-RSH-CAM": {"method": {"name": "DD-RSH-CAM supercell at one k-point, with the atoms relaxed from where r²SCAN+rVV10 left them after a search in PBEsol, and also from where the other hybrid did, and corrected for its size, with r²SCAN+rVV10's changes of energy in a larger supercell of 96 atoms at four k-points", "program": "Our DFT code, after the semilocal runs in VASP 6.6.1, with our own scripts for the search, the relaxations and the size correction", "known_error": "As it's run here, against 16 measured levels of s and p elements on a site (13 in Si or Ge), this method was 0.10 eV off on average, or 10% of the gap (42% at worst), and mostly too high, where guessing mid-gap is 31% off. That passed our mark. It gave no value for 2 more. The tests of the method as it's run here weren't blind: the calculation, and our rules for which values count, were refined after results on those cases had been seen, though nothing was fitted to them."}, "values": {"host_band_gap_eV": 1.16, "stable_charges": [2, 0, -1, -2], "transition_levels": [{"charges": "+2/0", "above_valence_band_eV": 0.23, "below_conduction_band_eV": 0.93}, {"charges": "0/-1", "above_valence_band_eV": 0.64, "below_conduction_band_eV": 0.52}, {"charges": "-1/-2", "above_valence_band_eV": 0.74, "below_conduction_band_eV": 0.42}], "capture_of_a_carrier": {"charge_before": -1, "captures": "hole", "zero_phonon_line_eV": 0.64, "relaxation_energy_eV": 0.33, "mean_phonon_energy_meV": null, "huang_rhys_factor": null, "classical_barrier_to_nonradiative_capture_eV": 0.07, "emission_peak_if_radiative_eV": null, "emission_width_at_300_K_eV": null}}}}, "agreement": "The functionals r²SCAN+rVV10, HSE06 and DD-RSH-CAM agree that this defect can turn positive (a donor level) or negative (an acceptor level), but not on its charges: in r²SCAN+rVV10 and HSE06 it is stable at a charge of +2, 0 and −2; in DD-RSH-CAM at +2, 0, −1 and −2. A level counts here however deep it is, and needn't dope the crystal. Further charges may be stable in HSE06. Of the levels that can be compared, (+2/0) differs most: r²SCAN+rVV10, HSE06 and DD-RSH-CAM put it 24%, 28% and 20% of the way up their gaps, and differ by 8% of the gap. These results aren't independent: the hybrids start from r²SCAN+rVV10's structures and spins, or from each other's, and try no other charge, and r²SCAN+rVV10 takes HSE06's band edges.", "formation_energy_from_the_elements_in_mid_gap": {"about": "The guest comes from its element at 0 K, and any atom that it replaces returns to its own, so no compound limits their chemical potentials. The Fermi level is in the middle of HSE06's gap, and each method has its own lowest charge there. The elements have r²SCAN's structures and magnetic orders in each method, but for weak moments and moves worth under 0.05 eV, and any change that r²SCAN found in a larger supercell is added in each. Unless it's noted otherwise, the r²SCAN and rev-vdW-DF2 values are VASP's, shifted by our DFT code's difference from it on single points in r²SCAN. The HSE06 value comes from the same code and supercells as its levels, with no dispersion forces. The rev-vdW-DF2 value comes from single points in VASP on r²SCAN's structures and spins, at each charge within 0.5 eV of the lowest in r²SCAN. HSE06's and rev-vdW-DF2's formation energies haven't been checked against measurements.", "r²SCAN+rVV10": {"program": "VASP, shifted towards our DFT code", "charge": 0, "energy_eV": 2.95}, "HSE06": {"program": "our DFT code", "charge": 0, "energy_eV": 3.01, "by_charge_with_fermi_level_at_valence_band_top_eV": {"+2": 2.41, "0": 3.01, "−2": 4.32}}, "rev-vdW-DF2": {"program": "VASP, shifted towards our DFT code", "charge": 0, "energy_eV": 2.27}, "agreement": {"on_the_sign": "they agree", "spread_eV": 0.74, "spread_as_percent_of_the_mean_size": 27}}, "explaining_quantities": {"about": "These are for the first supercell, and the charges that came out stable, except those whose energy is only an estimate. Each functional relaxes from the last one's structure, and stops once it's predicted to gain under 8 meV more (16 in r²SCAN, after its first step), so distances may be a few hundredths of an Å off its own minimum, or still the last one's. One k-point can split bonds that should be equal, by as much as 6% for a soft centre in a narrow gap, and so a splitting of that size doesn't show a real distortion. A guest's move off its site may be false too. Orbitals are Kohn–Sham ones at the supercell's one k-point, which misses the band edges, and count from that functional's own valence-band top with no correction for the cell's charge, so they aren't transition levels. The nearest atoms needn't all be bonded.", "host_band_edges_on_r²SCAN+rVV10's_structure_with_the_mean_potentials_aligned": {"r²SCAN+rVV10": {"valence_band_top_eV": 0.0, "conduction_band_bottom_eV": 0.73}, "HSE06": {"valence_band_top_eV": -0.23, "conduction_band_bottom_eV": 0.86}}, "host_static_permittivity_in_r²SCAN_principal_values": [13.6, 13.6, 13.6], "r²SCAN+rVV10": {"moments_and_shares": "within VASP's atomic spheres", "nearest_atoms_of_the_replaced_atom_Å": {"Ga": [2.65, 2.65], "Al": [2.66, 2.66]}, "by_charge": {"+2": {"no_atom_moved_in_this_functional": true, "nearest_atoms_Å": {"Al": [1.88, 1.91], "Sb": [3.63, 3.63]}, "guest_off_its_site_Å": 1.11, "largest_move_of_a_host_atom_Å": 0.58, "the_cell's_moment_μB": 0, "highest_filled_orbital": {"eV": -0.34, "percent_on_the_guest": 0}, "lowest_empty_orbital": {"eV": 0.76, "percent_on_the_guest": 1}}, "0": {"nearest_atoms_Å": {"Al": [1.67, 1.96], "Ga": [3.14], "Sb": [3.38]}, "guest_off_its_site_Å": 1.32, "largest_move_of_a_host_atom_Å": 0.94, "the_cell's_moment_μB": 0, "highest_filled_orbital": {"eV": -0.2, "percent_on_the_guest": 1}, "lowest_empty_orbital": {"eV": 0.91, "percent_on_the_guest": 0}}, "-2": {"nearest_atoms_Å": {"Al": [1.67], "Ga": [1.78, 3.32], "Sb": [3.45]}, "guest_off_its_site_Å": 1.2, "largest_move_of_a_host_atom_Å": 2.53, "the_cell's_moment_μB": 0, "highest_filled_orbital": {"eV": 0.08, "percent_on_the_guest": 0}, "lowest_empty_orbital": {"eV": 1.17, "percent_on_the_guest": 0}}}}, "HSE06": {"moments_and_shares": "Hirshfeld's and Voronoi's, in our DFT code", "nearest_atoms_of_the_replaced_atom_Å": {"Ga": [2.65, 2.65], "Al": [2.66, 2.66]}, "by_charge": {"+2": {"nearest_atoms_Å": {"Al": [1.91, 1.94], "Sb": [3.63, 3.63]}, "guest_off_its_site_Å": 1.11, "largest_move_of_a_host_atom_Å": 0.61, "the_cell's_moment_μB": 0, "highest_filled_orbital": {"eV": -0.38, "percent_on_the_guest": 0}, "lowest_empty_orbital": {"eV": 1.18, "percent_on_the_guest": 9}}, "0": {"nearest_atoms_Å": {"Al": [1.7, 1.99], "Ga": [3.14], "Sb": [3.38]}, "guest_off_its_site_Å": 1.31, "largest_move_of_a_host_atom_Å": 0.91, "the_cell's_moment_μB": 0, "highest_filled_orbital": {"eV": -0.21, "percent_on_the_guest": 2}, "lowest_empty_orbital": {"eV": 1.25, "percent_on_the_guest": 5}}, "-2": {"nearest_atoms_Å": {"Al": [1.67], "Ga": [1.79, 3.36], "Sb": [3.43]}, "guest_off_its_site_Å": 1.23, "largest_move_of_a_host_atom_Å": 2.58, "the_cell's_moment_μB": 0, "highest_filled_orbital": {"eV": 0.04, "percent_on_the_guest": 1}, "lowest_empty_orbital": {"eV": 1.56, "percent_on_the_guest": 6}}}}, "DD-RSH-CAM": {"moments_and_shares": "Hirshfeld's and Voronoi's, in our DFT code", "nearest_atoms_of_the_replaced_atom_Å": {"Al": [2.65, 2.65], "Ga": [2.66, 2.66]}, "by_charge": {"+2": {"no_atom_moved_in_this_functional": true, "nearest_atoms_Å": {"Al": [1.88, 1.91], "Sb": [3.61, 3.62]}, "guest_off_its_site_Å": 1.11, "largest_move_of_a_host_atom_Å": 0.58, "the_cell's_moment_μB": 0, "highest_filled_orbital": {"eV": -0.36, "percent_on_the_guest": 0}, "lowest_empty_orbital": {"eV": 1.14, "percent_on_the_guest": 9}}, "0": {"nearest_atoms_Å": {"Al": [1.69, 1.97], "Ga": [3.12], "Sb": [3.38]}, "guest_off_its_site_Å": 1.29, "largest_move_of_a_host_atom_Å": 0.92, "the_cell's_moment_μB": 0, "highest_filled_orbital": {"eV": -0.21, "percent_on_the_guest": 2}, "lowest_empty_orbital": {"eV": 1.25, "percent_on_the_guest": 6}}, "-1": {"nearest_atoms_Å": {"Al": [1.67, 1.87], "Ga": [3.14, 3.17]}, "guest_off_its_site_Å": 1.31, "largest_move_of_a_host_atom_Å": 1.28, "the_cell's_moment_μB": 1, "moment_on_the_guest_μB": 0.0, "highest_filled_orbital": {"eV": 0.24, "percent_on_the_guest": 1}, "lowest_empty_orbital": {"eV": 0.75, "percent_on_the_guest": 2}}, "-2": {"nearest_atoms_Å": {"Al": [1.67], "Ga": [1.79, 3.36], "Sb": [3.42]}, "guest_off_its_site_Å": 1.23, "largest_move_of_a_host_atom_Å": 2.52, "the_cell's_moment_μB": 0, "highest_filled_orbital": {"eV": 0.05, "percent_on_the_guest": 1}, "lowest_empty_orbital": {"eV": 1.55, "percent_on_the_guest": 6}}}}}, "structure": {"host": {"relaxed_in": "r²SCAN+rVV10", "relaxed_by": "our DFT code", "cell": {"a": 4.338, "c": 6.129}, "sites": [["Ga", "1a", 0, 0, 0], ["Al", "1c", 0.5, 0.5, 0.5], ["Sb", "2g", 0, 0.5, 0.2487]], "starting_structure": "an ordered model of a disordered alloy, made by putting other elements into a structure from the Materials Project or the Crystallography Open Database and relaxing it with the learned potential PET-OMat"}, "defect_in_r²SCAN+rVV10": {"supercell_vectors_Å": [[-4.338, -8.677, -6.129], [4.338, -8.677, 6.129], [-8.677, 4.338, 6.129]], "the_16_nearest_atoms_from_the_guest_by_charge_Å": {"+2": [["Al", -1.81, -0.02, 0.52], ["Al", 1.84, -0.01, 0.51], ["Sb", 2.12, 2.19, 1.97], ["Sb", -2.12, 2.16, 2.01], ["Sb", 2.11, -2.22, 1.96], ["Sb", -2.1, -2.2, 2.0], ["Ga", 0.02, 2.58, -2.99], ["Ga", 0.0, -2.64, -3.01], ["Sb", -4.03, -0.03, -1.1], ["Ga", 0.0, 2.2, 3.56], ["Ga", 0.02, -2.22, 3.57], ["Sb", 4.08, -0.03, -1.09], ["Sb", 0.03, 4.36, -1.09], ["Sb", -0.07, -4.4, -1.1], ["Al", -2.13, 4.31, 0.48], ["Al", 2.16, -4.33, 0.36]], "0": [["Al", -1.59, 0.07, 0.51], ["Al", 1.91, 0.36, -0.23], ["Ga", 0.86, 1.89, -2.35], ["Sb", -1.76, -2.13, 1.95], ["Sb", -1.72, 2.31, 1.91], ["Sb", 2.47, -1.9, 1.59], ["Sb", 2.47, 2.25, 1.7], ["Ga", 0.53, -2.38, -2.95], ["Sb", -3.7, 0.11, -1.18], ["Ga", 0.49, -2.07, 3.36], ["Ga", 0.45, 2.29, 3.41], ["Sb", 0.44, -4.32, -1.18], ["Al", -1.76, -4.25, 0.35], ["Sb", 0.48, 4.42, -1.32], ["Sb", 4.57, 0.14, -1.18], ["Al", -1.63, 4.44, 0.31]], "-2": [["Al", -1.22, 0.26, 1.11], ["Ga", 1.57, 0.37, -0.76], ["Ga", 1.05, 2.39, -2.05], ["Sb", -3.41, 0.39, -0.38], ["Sb", -1.13, -1.87, 2.67], ["Al", 3.28, 0.27, 1.07], ["Sb", -1.07, 2.48, 2.58], ["Sb", -0.93, -1.77, -3.29], ["Sb", 1.05, -3.74, -0.55], ["Ga", -3.24, -1.78, -2.01], ["Al", -1.01, -4.02, 1.07], ["Sb", -1.14, 2.51, -3.54], ["Ga", -3.26, 2.52, -1.96], ["Sb", 3.23, -1.86, 2.65], ["Sb", 2.98, -1.58, -3.17], ["Ga", 1.06, -1.8, 4.18]]}}}, "notes": {"on all the methods": ["Charges from +2 to −4 were calculated, in a supercell of 48 atoms whose images lie 11.5 Å apart. There, at one mean-value k-point, away from Γ, VASP relaxed 108 defect structures with PBEsol, and then, with r²SCAN+rVV10, the best at each charge that the defect held. A relaxation stops, often at its first step in the second functional, once it is predicted to gain under 4 meV more in the first or 8 meV in the second (16 after its first step), and that gain is counted. One that runs out of steps may have up to 50 meV left. The size correction (after Kumagai and Oba) uses a static permittivity of 13.6. Of the structures in PBEsol, 60 began from random distortions, at charges of +2, +1, 0, −1 and −2, and seven of these came to no usable end. Where PBEsol left other forms near the best there, the lowest few were relaxed in r²SCAN+rVV10 too. Last, 14 in PBEsol began from the best structure of a nearby charge. That stage found no clearly lower state that is counted. Since the first supercell's size can decide between close structures, six more of them, at charges of +2, 0 and −2, were relaxed in r²SCAN+rVV10 in a larger one too. No clearly lower state came of that.", "That near the valence-band top, and at so high a charge, (+2/0) may not lie in the gap at all, given the error of the correction for the cell's size.", "Only the nearest neighbours are listed, so longer bonds may be left out.", "Every value leaves out spin–orbit coupling, which in r²SCAN+rVV10 narrows the host's gap by 0.21 eV (28%).", "The host was relaxed with its symmetry kept. On a coarser k-mesh that both codes took, VASP's gap with the supercell's PAW files differs from our DFT code's in HSE06 by +0.032 eV (+2.9%), and in DD-RSH-CAM by +0.132 eV (+11.2%). The conduction-band bottom is set by our DFT code's gap, so depths below it from VASP's cells would change by as much against VASP's own.", "DD-RSH-CAM's share of exact exchange comes from the electronic permittivity in r²SCAN, and wasn't made self-consistent. Fitted to the screening in the random-phase approximation on r²SCAN's bands, its inverse range is 1.15 Å⁻¹.", "The search can still miss a lower structure. In 91 settled defects of a random sample, twelve further random starting structures at each charge that they held lowered the least energy at some Fermi level by over 0.1 eV in 11, in r²SCAN's first supercell. The median of those falls was 0.4 eV (17% of the gap), and the largest 1.9 eV. Counting unstable charges too, 27 of 424 states fell by over 0.1 eV. This record's values include no such further random structures.", "To scale any error here, 0.1 eV is 9.1% of this crystal's gap in HSE06. The tests and other runs of ours that the methods' notes cite mostly used earlier builds of the programs."], "on r²SCAN+rVV10": ["Aligned by the mean electrostatic potential, HSE06's valence-band top lies 0.23 eV below r²SCAN+rVV10's, and its conduction-band bottom 0.13 eV above r²SCAN+rVV10's, whose gap is 0.73 eV with the supercell's settings. Unless it is said below, a deep level stays put while those edges move, so its depth changes by that edge's shift.", "With r²SCAN+rVV10, VASP also relaxed the states that are stable or nearly so in a larger supercell, of 96 atoms whose images lie 15.0 Å apart, and corrected them likewise. That changed their energies by +0.08 eV at +2, +0.10 eV at +1, +0.14 eV at 0, −0.02 eV at −1 and +0.13 eV at −2. In that cell they and the perfect crystal were last relaxed with four k-points in place of one, which by itself changed their energies by up to 0.07 eV, except that a state with a trapped or a widely spread carrier kept one, and takes that change from a state without it. The results include those changes, while the structures and the relaxation that follows a capture are the first cell's. Any other charge takes the change of the nearest one that was repeated. Counting from the valence-band top, the first cell alone gave (+2/0) at 0.23 eV; (0/−2) at 0.68 eV. A still larger cell might move the formation energy by up to as much again, either way.", "The level (+2/0) takes more than one electron at once (negative U), and there the charge +1 lies 0.12 eV higher. The level (0/−2) takes more than one electron at once (negative U), and there the charge −1 lies 0.15 eV higher.", "At a charge of +2, it has 2 Al at 1.88 to 1.91 Å, where Sb had 2 Ga at 2.65 Å and 2 Al at 2.66 Å (of which 2 Ga are now 3.95 to 4.01 Å away), and lies 1.1 Å off the site. At a charge of 0, it has 2 Al at 1.67 to 1.96 Å, where Sb had 2 Ga at 2.65 Å and 2 Al at 2.66 Å (of which 2 Ga are now 3.14 to 3.82 Å away), and lies 1.3 Å off the site, and one Al atom has moved 0.9 Å towards the defect's site. At a charge of −2, it has 1 Al at 1.67 Å and 1 Ga at 1.78 Å, where Sb had 2 Ga at 2.65 Å and 2 Al at 2.66 Å (of which 1 Ga is now 3.32 Å away and 1 Al is now 3.46 Å away), and lies 1.2 Å off the site, and one Ga atom has moved 2.5 Å towards the defect's site.", "These energies put the crystal 4 meV per atom above its competing phases of other formulas, which is within the functional's error, so it is taken as level with them, which narrows the chemical potentials' range or fixes them.", "The following capture's numbers are only for information, and aren't settled, since a carrier has a wide orbital, which so small a cell confines. At a charge of −1 the defect can capture an electron from the conduction-band bottom, which frees 0.56 eV. The atoms then rearrange, by 22.7 amu^½ Å in mass-weighted distance. An atom moves by 1.5 Å or more, even to the nearest copy of the final structure. Any error in HSE06's gap passes into these energies. This capture is at the level (−1/−2), 0.53 eV above the valence-band top and 0.56 eV below the conduction-band bottom. That isn't among the levels above, since the state at a charge of −1 misses being stable by 0.15 eV where it comes nearest. In that state, with one unpaired electron and 57% of the atoms' spin on two Ga and four Sb, it has 2 Al at 1.65 to 1.88 Å, where Sb had 2 Ga at 2.65 Å and 2 Al at 2.66 Å (of which 2 Ga are now 3.15 to 3.18 Å away), and lies 1.3 Å off the site, and one Al atom has moved 1.3 Å towards the defect's site.", "With the Fermi level at the valence-band top, the formation energy is 8.01 eV at a charge of −4. By these runs that charge is never stable, and in a larger cell the defect may not keep it.", "H₂ is taken as no richer than at 1000 K and 1 bar, and all else is at 0 K.", "At a charge of −3, where it isn't stable, the last carriers may be the band's own, which only so small a cell holds near the defect. The size correction reaches 1.7 eV in the first supercell, so the energy at a charge of −3 is less sure.", "The chemical potentials rest on energies at 0 K in r²SCAN+rVV10, by our DFT code, of the elements, the host and any competing phases, each relaxed within its symmetry and searched for lower magnetic states in small cells. Those phases were picked from lists of known and predicted crystals by earlier calculations and learned potentials' estimates, so one may have been missed. Unmeasured cells that seem to be only the host with a little of the guest weren't counted."], "on HSE06": ["Our DFT code then relaxed the perfect cell and eight of the defect's structures in HSE06, on the same lattice but without dispersion forces. The perfect cell's atoms moved by up to 0.01 Å, which gained 0.00 eV, and the defect's structures were given the same moves beforehand. The valence-band top and the gap of 1.09 eV are HSE06's by our DFT code for the crystal's own cell, whose atoms were relaxed likewise, but on a k-mesh and with its symmetry kept. That hardly changed the gap.", "At each structure's end our DFT code searched for a lower electronic state, with the net spin free. The atoms were held in that search, so it can miss a state that is lower only once they have moved. For the states that count it found none more than 0.03 eV lower.", "At a charge of +1 the defect was also relaxed from the structure and spin that it has in DD-RSH-CAM, which gave no clearly lower state that it holds tightly.", "With r²SCAN+rVV10, VASP also relaxed the states that are stable or nearly so in a larger supercell, of 96 atoms whose images lie 15.0 Å apart, and corrected them likewise. That changed their energies by +0.08 eV at +2, +0.10 eV at +1, +0.14 eV at 0, −0.02 eV at −1 and +0.13 eV at −2. In that cell they and the perfect crystal were last relaxed with four k-points in place of one, which by itself changed their energies by up to 0.07 eV, except that a state with a trapped or a widely spread carrier kept one, and takes that change from a state without it. HSE06 wasn't run in that cell, and its energies at those charges are given the same changes. Any other charge takes the change of the nearest one that was repeated.", "As the Fermi level rises through the gap, the defect's charge goes from +2 to 0, then −2. (+2/0) lies 0.30 eV above the valence-band top and 0.80 eV below the conduction-band bottom. It takes more than one electron at once (negative U), and there the charge +1 lies 0.15 eV higher. (0/−2) lies 0.66 eV above the valence-band top and 0.44 eV below the conduction-band bottom. It takes more than one electron at once, but there the charge −1 lies 0.04 eV higher, so near that a negative U isn't shown.", "Counting from the valence-band top, the study from r²SCAN+rVV10's energies, in the same gap, has (+2/0) at 0.26 eV; (0/−2) at 0.68 eV.", "At a charge of +2, it has 2 Al at 1.92 Å, where Sb had 2 Ga at 2.65 Å and 2 Al at 2.66 Å (of which 2 Ga are now 3.98 to 4.03 Å away), and lies 1.1 Å off the site. At a charge of 0, it has 2 Al at 1.70 to 1.99 Å, where Sb had 2 Ga at 2.65 Å and 2 Al at 2.66 Å (of which 2 Ga are now 3.14 to 3.89 Å away), and lies 1.3 Å off the site, and one Al atom has moved 0.9 Å towards the defect's site. At a charge of −2, it has 1 Al at 1.67 Å and 1 Ga at 1.79 Å, where Sb had 2 Ga at 2.65 Å and 2 Al at 2.66 Å (of which 1 Ga is now 3.36 Å away and 1 Al is now 3.50 Å away), and lies 1.2 Å off the site, and one Ga atom has moved 2.6 Å towards the defect's site.", "The defect's own relaxation in HSE06 gained 0.01 eV at +2, 0.06 eV at +1, 0.02 eV at 0, 0.01 eV at −1, 0.03 eV at −2, 0.03 eV at −3 and 0.01 eV at −4.", "The following capture's numbers are only for information, and aren't settled, since one of its two states isn't counted as stable. At a charge of −2 the defect can capture a hole from the valence-band top, which frees 0.61 eV. The atoms then rearrange, by 23.3 amu^½ Å in mass-weighted distance, and give 0.07 eV to phonons, so the emission peaks at 0.54 eV. An atom moves by 1.5 Å or more, even to the nearest copy of the final structure. They relax too little within the cell for the phonons' energy to be told from noise, but by a classical estimate the band is 0.15 eV wide at half its height at 300 K. As it came, that energy is 29 meV, for a Huang–Rhys factor of 2.6, which is only for information. The two states' parabolas cross 0.99 eV up, which is the classical barrier to capture without light. Any error in HSE06's gap passes into these energies. This capture is at the level (−1/−2), 0.61 eV above the valence-band top and 0.48 eV below the conduction-band bottom. That isn't among the levels above, since the state at a charge of −1 misses being stable by 0.04 eV where it comes nearest. In that state, with one unpaired electron and 60% of the atoms' spin on two Ga, four Sb and one Al, it has 2 Al at 1.68 to 1.89 Å, where Sb had 2 Ga at 2.65 Å and 2 Al at 2.66 Å (of which 2 Ga are now 3.16 to 3.19 Å away), and lies 1.3 Å off the site, and one Al atom has moved 1.3 Å towards the defect's site."], "on DD-RSH-CAM": ["Our DFT code then relaxed the perfect cell and eight of the defect's structures in DD-RSH-CAM, on the same lattice but without dispersion forces. The perfect cell's atoms moved by up to 0.02 Å, which gained 0.02 eV, and the defect's structures were given the same moves beforehand. The valence-band top and the gap of 1.16 eV are DD-RSH-CAM's by our DFT code for the crystal's own cell, whose atoms were relaxed likewise, but on a k-mesh and with its symmetry kept. That narrowed the gap by 0.01 eV. DD-RSH-CAM's share of exact exchange falls from 100% at short range to 8% at long range, which is the inverse of the crystal's electronic permittivity, and is half way between at 0.4 Å.", "At each structure's end our DFT code searched for a lower electronic state, with the net spin free. The atoms were held in that search, so it can miss a state that is lower only once they have moved. For the states that count it found none more than 0.03 eV lower.", "At a charge of +1 the defect was also relaxed from the structure and spin that it has in HSE06, which gave no clearly lower state that it holds tightly.", "With r²SCAN+rVV10, VASP also relaxed the states that are stable or nearly so in a larger supercell, of 96 atoms whose images lie 15.0 Å apart, and corrected them likewise. That changed their energies by +0.08 eV at +2, +0.10 eV at +1, +0.14 eV at 0, −0.02 eV at −1 and +0.13 eV at −2. In that cell they and the perfect crystal were last relaxed with four k-points in place of one, which by itself changed their energies by up to 0.07 eV, except that a state with a trapped or a widely spread carrier kept one, and takes that change from a state without it. DD-RSH-CAM wasn't run in that cell, and its energies at those charges are given the same changes. Any other charge takes the change of the nearest one that was repeated.", "As the Fermi level rises through the gap, the defect's charge goes from +2 to 0, then −1, then −2. (+2/0) lies 0.23 eV above the valence-band top and 0.93 eV below the conduction-band bottom. It takes more than one electron at once (negative U), and there the charge +1 lies 0.18 eV higher. (0/−1) lies 0.64 eV above the valence-band top and 0.52 eV below the conduction-band bottom. (−1/−2) lies 0.74 eV above the valence-band top and 0.42 eV below the conduction-band bottom.", "Counting from the valence-band top, the study from r²SCAN+rVV10's energies, in HSE06's gap of 1.1 eV, has (+2/0) at 0.26 eV; (0/−2) at 0.68 eV. That puts (+2/0) 0.83 eV and (0/−2) 0.42 eV below HSE06's conduction-band bottom.", "At a charge of +2, it has 2 Al at 1.88 to 1.91 Å, where Sb had 2 Al at 2.65 Å and 2 Ga at 2.66 Å (of which 2 Ga are now 3.96 to 4.02 Å away), and lies 1.1 Å off the site. At a charge of 0, it has 2 Al at 1.69 to 1.97 Å, where Sb had 2 Al at 2.65 Å and 2 Ga at 2.66 Å (of which 2 Ga are now 3.12 to 3.84 Å away), and lies 1.3 Å off the site, and one Al atom has moved 0.9 Å towards the defect's site. At a charge of −1, with one unpaired electron and 60% of the atoms' spin on two Ga, four Sb and one Al, it has 2 Al at 1.67 to 1.87 Å, where Sb had 2 Al at 2.65 Å and 2 Ga at 2.66 Å (of which 2 Ga are now 3.14 to 3.17 Å away), and lies 1.3 Å off the site, and one Al atom has moved 1.3 Å towards the defect's site. At a charge of −2, it has 1 Al at 1.67 Å and 1 Ga at 1.79 Å, where Sb had 2 Al at 2.65 Å and 2 Ga at 2.66 Å (of which 1 Ga is now 3.36 Å away and 1 Al is now 3.49 Å away), and lies 1.2 Å off the site, and one Ga atom has moved 2.5 Å towards the defect's site.", "The defect's own relaxation in DD-RSH-CAM gained 0.00 eV at +2, 0.01 eV at +1, 0.01 eV at 0, 0.01 eV at −1, 0.04 eV at −2, 0.04 eV at −3 and 0.01 eV at −4.", "At a charge of −1 the defect can capture a hole from the valence-band top, which frees 0.64 eV. The atoms then move, by 9.0 amu^½ Å in mass-weighted distance, and give 0.33 eV to phonons, so the emission peaks at 0.31 eV. The two states' parabolas cross 0.07 eV up, which is the classical barrier to capture without light. Any error in DD-RSH-CAM's gap passes into these energies. With the atoms held, the captured hole's level lies near its band as the supercell's own run has that, which needn't be at the edge from which these energies count. So it may be mixed with that band's states, which would weaken the forces, and the phonons' energy, the Huang–Rhys factor and any emission's width aren't settled. By these energies so much of what the capture frees goes to phonons that it would hardly give light, so its peak is only for information. This hybrid's light, as it's calculated here, wasn't checked against measurement. This capture's relaxation rests on one k-point in the first supercell, and has no usable check on more. ", "The charge −1 is stable by only 0.05 eV, which is within this method's error, so it may not be stable at all."]}, "run_times": ["HSE06 single point, with a search for lower states, in our DFT code, 2 runs (48 atoms): 294 to 641 s each on 8 vCPUs (AMD EPYC, Intel Xeon).", "HSE06 relaxation, with a search for lower states, in our DFT code, 10 runs (48 atoms): 210 to 1,404 s each on 8 vCPUs (AMD EPYC, Intel Xeon).", "HSE06 band edges of the host in our DFT code, 2 runs (4 atoms): 11 to 14 s each on 16 vCPUs (AMD EPYC).", "HSE06 relaxation of the host's own cell in our DFT code (4 atoms): 20 s on 8 vCPUs (Intel Xeon).", "DD-RSH-CAM single point, with a search for lower states, in our DFT code, 2 runs (48 atoms): 188 to 356 s each on 8 vCPUs (AMD EPYC, Intel Xeon).", "DD-RSH-CAM relaxation, with a search for lower states, in our DFT code, 9 runs (48 atoms): 266 to 5,340 s each on 8 vCPUs (AMD EPYC, Intel Xeon).", "DD-RSH-CAM band edges of the host in our DFT code, 2 runs (4 atoms): 18 to 22 s each on 16 vCPUs (AMD EPYC, Intel Xeon).", "DD-RSH-CAM relaxation of the host's own cell in our DFT code (4 atoms): 11 s on 8 vCPUs (AMD EPYC).", "HSE06 single point of a reference in our DFT code, 2 runs (2 atoms): 5 to 39 s each on 8 vCPUs (AMD EPYC).", "r²SCAN+rVV10 single point, with a search for lower states, in our DFT code, 4 runs (48 atoms): 44 to 166 s each on 8 vCPUs (AMD EPYC, Intel Xeon).", "r²SCAN+rVV10 single point of a reference in our DFT code, 2 runs (2 atoms): 4 s each on 8 vCPUs (AMD EPYC)."]}